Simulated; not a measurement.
{"formula": "BaCa2SbAs", "space_group": "P4mm", "property": "piezoelectric response", "method": {"name": "r²SCAN+rVV10, from the Berry phases and stresses of strained cells, the Born charges and the vibrations at Γ, at 0 K, with the response to a field in r²SCAN", "program": "dft", "known_error": "In our tests of r²SCAN on three crystals like wurtzite, d₃₃ was 2 to 20% from the measured one, and a soft crystal's coefficients, or those whose electrons' and atoms' parts largely cancel, can be much further off."}, "notes": ["The coefficients are the independent ones of one domain, in Voigt's notation, with x along a and y in the plane of a and b. e is for a held strain, and d for a free crystal. Both change sign in the inverted crystal.", "The values leave out spin–orbit coupling.", "The remaining notes are on the crystal's structure and ground state.", "The gap in r²SCAN+rVV10 is typically 20 to 30% too narrow, by our tests."], "values": {"largest_longitudinal_e_C_per_m2": 0.56, "largest_longitudinal_d_pC_per_N": 40.5, "largest_shear_d_pC_per_N": 43.1, "size_of_hydrostatic_d_pC_per_N": 9.5, "largest_longitudinal_g_mV_m_per_N": 361, "largest_thickness_coupling_k2_percent": 10.6, "largest_shear_thickness_coupling_k2_percent": 9.3, "largest_clamped_film_e31f_C_per_m2": 0.56, "largest_harvesting_figure_GPa": 3.1, "e_C_per_m2": {"e15": 0.0, "e31": 0.13, "e33": -0.56}, "d_pC_per_N": {"d15": 0.2, "d31": 15.5, "d33": -40.5}, "elastic_constants_GPa": {"C11": 55.3, "C12": 12.0, "C13": 22.5, "C33": 31.1, "C44": 4.8, "C66": 19.8}}, "structure": {"cell": {"a": 5.238, "c": 7.179}, "sites": [["Ba", "1a", 0, 0, 0], ["Ca", "2c", 0.5, 0, 0.4251], ["Sb", "1b", 0.5, 0.5, 0.1576], ["As", "1a", 0, 0, 0.5666]], "relaxed_in": "r²SCAN+rVV10", "starting_structure": "a calculated one from the Alexandria database"}, "ground_state": {"method": "r²SCAN+rVV10", "program": "dft", "energy_above_hull_meV_per_atom": 120, "magnetic_order": "none"}, "notes_on_the_results": {"notes": ["The longitudinal e is largest in size along c, at −0.56 C/m². Of that, +0.14 comes from the electrons with the atoms held, and −0.70 from the atoms' shifts.", "A plate's most nearly longitudinal thickness vibration has a coupling k² of up to 10.6%, with the plate's normal along c. Along it, the static permittivity with the cell held is 9.6, and the stiffness against stretching is 31 GPa. A shear thickness vibration's k² is up to 9.3%, with the normal along (x, y, z) = (0.39, 0.39, 0.84). Its motion is along (x, y, z) = (−0.55, −0.55, 0.63), with an e of 0.29 C/m² in size and a stiffness at zero field of 8.7 GPa. The static permittivity along that normal is 11.0.", "In a film that its substrate holds in the plane, the transverse coefficient e₃₁,f, which is the charge on its faces for a stretch in the plane, is up to 0.56 C/m² in size, with the film's normal along (x, y, z) = (0.30, 0.00, 0.96). With that normal, e₃₁,f is +0.56 C/m² for a stretch along (x, y, z) = (0.00, 1.00, 0.00), against +0.27 for one across that. Of the +0.56, −0.19 comes from the electrons with the atoms held, and +0.75 from the atoms' shifts, to which the vibration at 141 cm⁻¹ (58% As and 30% Ba, by kinetic energy) gives +0.43. The harvesting figure e₃₁,f²/ε is up to 3.1 GPa, with the normal along (x, y, z) = (0.23, 0.00, 0.97), where the film's relative permittivity is 11.3.", "In size, the largest longitudinal d is 40.5 pC/N, along c. The largest voltage coefficient g of a plate with electrodes on its faces, which is d over the free crystal's permittivity, both along its normal, is 361 mV m/N, along c. The largest shear coefficient of any cut is 43.1 pC/N in size, with the field along any direction 35° from c, and the shear in a plane that contains the field. The hydrostatic coefficient, which is the polarisation that an equal pressure on all sides gives, is 9.5 pC/N in size. For a field along the polar axis, in whichever sense gives the larger result, the least of the three principal strain coefficients is −15.5 pC/N."]}, "run_times": {"this_property": ["r²SCAN+rVV10 finite-difference Γ-point phonons with their ground state (5 atoms, 72 k-points): 39 s on 16 vCPUs (Intel Xeon).", "r²SCAN DFPT permittivity and Born charges with their ground state (5 atoms, 72 k-points, 250-point k-mesh for the density and further k-points of its own for the field's response): 58 s on 4 vCPUs (Intel Xeon).", "r²SCAN+rVV10 single point with Berry-phase polarisation, 5 runs (5 atoms, 100 k-points): 10 to 21 s each on 4 vCPUs (Intel Xeon), summing to 89 s.", "Together these used 20 vCPU-minutes."]}}